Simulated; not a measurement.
{"formula": "TiRu4Ga3", "space_group": "I4/mmm", "property": "relaxed structure and formation energy", "method": {"name": "r²SCAN", "program": "dft", "known_error": "On alloys and other crystals with few anions or none in our tests, it missed measured formation enthalpies by 0.05 eV per atom and volumes by 1.5% on average. Its competing phases and elements may have used any of our builds. Put on one zero, their energies agreed within 0.13 meV per atom in nine of ten, but about one magnetic run in fifty ended in another state."}, "notes": ["A learned potential took the relaxation's first steps, and DFT finished it. No distortion of lower symmetry was looked for, except any that an order of spins or orbitals brings, so the crystal may be unstable against one.", "The hull is built from a list of measured and predicted phases of these elements, in the same method. Most of those were relaxed by a learned potential and then loosely by DFT, which in a few left the potential's cell as it was.", "In our tests the cohesive energies of 22 transition metals missed by 0.4 eV per atom on average, and a compound carries its elements' errors in proportion.", "The states at the Fermi level are averaged over about 0.1 eV.", "A label such as Ga1 counts that element's sites, in the structure's order.", "The formation energy is relative to ω-Ti (lower in r²SCAN than its usual form), hcp Ru and α-Ga.", "Our list of phases has no other structure of this formula, so none was compared."], "structure": {"cell": {"a": 4.271, "c": 11.99}, "sites": [["Ti", "2a", 0, 0, 0], ["Ru", "8g", 0, 0.5, 0.1283], ["Ga", "2b", 0, 0, 0.5], ["Ga", "4e", 0, 0, 0.249]], "relaxed_in": "r²SCAN", "before_relaxation": {"source": "a calculated one from the Alexandria database", "space_group": "I4/mmm", "cell": {"a": 4.308, "c": 12.113}, "sites": [["Ti", "2a", 0, 0, 0], ["Ru", "8g", 0, 0.5, 0.1283], ["Ga", "2b", 0, 0, 0.5], ["Ga", "4e", 0, 0, 0.2488]]}}, "values": {"formation_energy_eV_per_atom": -0.538, "energy_above_hull_meV_per_atom": 0, "cohesive_energy_eV_per_atom": 5.34, "band_gap_eV": 0.0, "states_at_fermi_level_per_eV_per_atom": 0.81, "unenhanced_sommerfeld_coefficient_mJ_per_K2_per_mol_of_atoms": 1.9, "density_g_per_cm3": 10.04, "volume_Å3_per_atom": 13.67, "magnetic_order": "none", "dimensions_of_bonding": 3, "is_polar": false, "nearest_neighbours_Å": {"Ru–Ga": 2.58, "Ti–Ru": 2.63}, "neighbours": {"Ti": "8 Ru at 2.63 Å and 6 Ga (2 at 2.99 and 4 at 3.02 Å)", "Ru": "6 Ga (2 at 2.58, 2 at 2.59 and 2 at 2.63 Å), 2 Ti at 2.63 Å and 6 Ru (1 at 2.92, 4 at 3.02 and 1 at 3.08 Å)", "Ga1": "8 Ru at 2.63 Å, 2 Ga at 3.01 Å and 4 Ti at 3.02 Å", "Ga2": "8 Ru (4 at 2.58 and 4 at 2.59 Å), 1 Ti at 2.99 Å and 5 Ga (1 at 3.01 and 4 at 3.02 Å)"}, "lowest_mixture_of_other_formulas": [{"formula": "TiRu6Ga5", "space_group": "Cmmm", "share_of_atoms": 0.75, "formation_energy_eV_per_atom": -0.473, "structure_is_from": "Alexandria"}, {"formula": "Ru2TiGa", "space_group": "Fm-3m", "share_of_atoms": 0.25, "formation_energy_eV_per_atom": -0.682, "structure_is_from": "the Materials Project"}], "energy_above_that_mixture_meV_per_atom": -13}, "notes_on_the_results": {"notes": ["The relaxed crystal is itself among the listed phases, one from Alexandria.", "Weak moments appear on a coarse mesh of k-points, but not on the finest."]}, "run_times": {"relaxation_and_ground_state": ["The learned potential PET-MAD, first guess at the structure, which DFT may not use (8 atoms): 11 s on 4 vCPUs (Intel Xeon).", "r²SCAN single point, 17 runs: from 5 s (8 atoms, 256 k-points, light settings) to 32 s (8 atoms, 864 k-points, spin-polarised) on 4 vCPUs, summing to 4.3 min.", "r²SCAN relaxation, 2 runs (8 atoms, 400 k-points, spin-polarised, 5 steps): 12 to 15 s each on 16 vCPUs (AMD EPYC).", "r²SCAN single point with band energies (8 atoms, 400 k-points, bands at 184 k-points): 17 s on 4 vCPUs (Intel Xeon).", "Together these used 26 vCPU-minutes."]}}